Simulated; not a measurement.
{"formula": "Ca2AuAl3", "space_group": "P6_3/mmc", "property": "orbital make-up of the electronic states", "method": {"name": "r²SCAN, with Löwdin's projections of the states", "program": "our DFT code", "known_error": "In our tests on 61 crystals, our DFT code and VASP agreed within 0.05 eV on a centre and 1 point on a share nine times in ten, but another choice of orbitals often changes a share by 10 to 60% of itself, and typically moves a centre by 0.1 eV, or by 0.3 for an early metal's d and 0.7 for a metal's p."}, "notes": ["Our DFT code projects the states on free atoms' orbitals, made orthogonal by Löwdin's method, and our own script averages over energy, so counts and shares are approximate.", "A shell's centre is the mean energy of the middle 80% of its filled states, over all its element's atoms, and its marks are the means around their 10% and 90% points. Its count includes its share of the bonds, so a formally empty shell has one too.", "Energies are from the Fermi level, and states are counted down to −12 eV, or −17 for Al 3p. A shell may have gaps between its marks, so its centre is a mean and needn't be a level. Weight in a distant band can pull a mark far out, and the centre too.", "Densities of states are of both spins, and are converged to about 5%, except beside narrow peaks and in dips. Those at the Fermi level are averaged over about 0.1 eV, so beside a steep edge they take in its tail.", "The rest of the states lies in shells that aren't named, such as most elements' outer s, or in no orbital, as between the atoms. Most metals' empty p shells aren't projected on, so their neighbours' counts and shares take in part of that weight.", "The empty d shell of Ca is projected on for the shares, and not for the counts.", "The d shell of Ca is wide enough to take in part of the neighbours' states, so its weight at the Fermi level can be too high.", "These states are calculated without spin–orbit coupling, which would split Au 5d."], "values": {"filled_shells": {"Au 5d": {"electrons_per_atom": 9.6, "centre_eV": -5.53, "lower_mark_eV": -6.4, "upper_mark_eV": -4.6}, "Al 3p": {"electrons_per_atom": 2.8, "centre_eV": -2.94, "lower_mark_eV": -6.8, "upper_mark_eV": -0.7}}, "states_at_the_fermi_level_per_eV_per_atom": 0.29, "mean_states_per_eV_per_atom_in_ranges_from_the_fermi_level": {"−1.5 to 0 eV": 0.39, "−0.3 to 0 eV": 0.28, "0 to 0.3 eV": 0.37, "0 to 1.5 eV": 0.5}, "shares_at_the_fermi_level_percent": {"Al 3p": 37, "Ca 3d": 36, "Au 5d": 5, "the rest": 21}, "states_at_the_fermi_level_per_eV_per_atom_of_its_element": {"Ca 3d": 0.31, "Au 5d": 0.094, "Al 3p": 0.21}}, "structure": {"cell": {"a": 5.644, "c": 8.906}, "sites": [["Ca", "4f", "1/3", "2/3", 0.0619], ["Au", "2a", 0, 0, 0], ["Al", "6h", 0.8319, 0.6638, 0.25]], "relaxed_in": "r²SCAN", "starting_structure": "a calculated one from the Alexandria database"}, "ground_state": {"method": "r²SCAN", "program": "our DFT code", "energy_above_hull_meV_per_atom": 10, "magnetic_order": "none"}, "notes_on_the_results": {"notes": ["Within 1.5 eV of the Fermi level the density of states, per eV and atom and averaged over about 0.1 eV, is highest (0.65) at +1.05 eV. Within 1.5 eV of the Fermi level it is lowest (0.26) at −0.05 eV."]}, "run_times": {"this_property": ["Our DFT code, r²SCAN single point with density of states, 2 runs (12 atoms, 196 k-points, 1,568-point k-mesh for the density of states): 12 to 17 s each on 16 vCPUs (AMD EPYC).", "Of these, the runs added for the analysis of the shells (methods run: r²SCAN) used 3.2 vCPU-minutes.", "Of these, the runs added for the analysis of the Fermi level (methods run: r²SCAN) used 4.5 vCPU-minutes.", "A calculation may also rest on runs that weren't added for it."]}}